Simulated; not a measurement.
{"step": "H in the O vacancy + H on a nearby anion → the vacancy + H₂, in a cell of charge +2", "site": "a vacancy of O", "place": "0.3 Å into the amorphous ZrO₂ from interface 1, amorphous ZrO₂ under amorphous SiO₂", "stack": "amorphous ZrO₂ on amorphous SiO₂", "series": ["the reactions of one O vacancy (at O71, a vacancy of O) in a stack of amorphous ZrO₂ on amorphous SiO₂, by the reagent", "H in the O vacancy + H on a nearby anion → the vacancy + H₂, in a cell of charge +2, at the vacancy that O71 leaves in a stack of amorphous HfO₂ on amorphous SiO₂, and in stacks of the same bonding, by the share of Zr among Hf and Zr"], "model": "The clean cell has 225 atoms and is 11.0 × 11.0 Å in the plane. It repeats 12 Å of amorphous ZrO₂ and 12 Å of amorphous SiO₂, with no vacuum. The periodic stack has 12 Å of amorphous ZrO₂ and 12 Å of amorphous SiO₂, with two abrupt interfaces and no hydrogen. Both glasses were melted and quenched together, with walls to keep their cations from mixing, on the learned potential NEP89, and then annealed on the learned potential PET-MAD, while a restraint kept the layers from polarising along the normal. This one was chosen from 12 that r²SCAN relaxed, by their energies, gaps, built-in fields and odd coordinations. It was made with Hf, of which Zr then replaced all. r²SCAN aged it by keeping whichever of 483 local disturbances lowered it, and relaxed its atoms and its period at a fixed area. It is one model of many possible local structures.", "method": "Plane-wave PAW DFT in our DFT code, with waves that fade out about a cutoff of 510 eV and end at 561, the one k-point (¼, ¼, ¼) and 0.01 eV of Gaussian smearing. A model of springs sketched routes for this step, with its possible partners and the sides from which they meet. A learned potential followed those, and proposed 4 routes. The meta-GGA r²SCAN took a single point at each one's top, and relaxed the ends of each, with all atoms free in a fixed lattice. It ran a climbing-image nudged elastic band of five inner images on 2 of them, and the one with about the lowest top is given, with a preference for the named bonds and for low ends. The screened hybrid HSE06 then relaxed that route's ends and band again. The values in the double range-separated hybrid HISS are single points on HSE06's structures. A charge's periodic images are removed by this study's own solution of Komsa and Pasquarello's model for layered dielectrics. A band edge is the bulk's in the same functional, lined up by the potential in its layer. Every functional's start, top and end were solved with a search for lower electronic states. This is one step at one site of one model, and another mechanism can be lower. The energies have no vibrations, tunnelling or temperature.", "known_errors": "Against 10 measured activation energies of H₂'s reaction with dangling bonds and of the H's loss, with zero-point terms, HSE06 was 0.35 eV off on average (16% of their size). That missed our marks, but beat predicting no change between like cases. The others' mean misses were: HISS 0.36 eV (17%), r²SCAN 0.39 eV (18%). At the Si and Ge of a channel, its barriers counted from H₂ in the gas were on average 0.33 eV too low (21%), and its energies to free an H atom 0.48 eV too high (18%). Some of the measured barriers count from H₂ dissolved in the oxide, which could move that first error by 0.1 eV (6%) either way. Those are all in Si, SiGe, SiC or SiO₂, and no other material's, passivant's or step's energy was checked. In 162 cases drawn at random, a wider search from another seed found a top over 0.1 eV lower in r²SCAN for 11, by up to 1.05 eV (65% of its barrier). In 124 cases, VASP's r²SCAN barrier on the same structures differed by 0.01 eV on average (0.9%).", "notes": ["In r²SCAN another route's start, with the reactants placed otherwise, lies 0.41 eV under this one's, so the barrier from there is that much higher.", "The two paths differ in whether Zr11–O69 and Zr14–O171 change, so some of the functionals' spread may come from that."], "conventions": "The reaction energy is the end's less the start's. Each is this route's own local minimum, with the reactants or the products side by side, and their lowest form can lie well under it. Atoms keep their numbers in the clean stack, but for added ones and the site's own H, which follow those, and z runs across the layers. Each near atom is given in one periodic image, so a bond may cross the cell's edge. An IAO charge is an atom's charge in our DFT code's intrinsic atomic orbitals. This thin cell's gap is wider than the bulk's, so it can hold a carrier on atoms that it would leave in a thick layer.", "bonds_in_HSE06": {"broken": ["Zr19–H226", "Zr20–O50", "O49–H227", "Si131–H226"], "formed": ["Zr14–O50", "Si131–O209", "H226–H227"]}, "barrier_eV": {"HSE06": 1.71, "HISS": 1.97, "r²SCAN": 1.69}, "reverse_barrier_eV": {"HSE06": 1.59, "HISS": 1.73, "r²SCAN": 1.63}, "reaction_energy_eV": {"HSE06": 0.12, "HISS": 0.23, "r²SCAN": 0.06}, "agreement_of_the_functionals": {"spread_of_the_barrier": "0.28 eV, or 16% of HSE06's barrier", "all_give_the_reaction_energy_one_sign": true}, "paths": {"HSE06": {"distance_along_it_angstrom": [0.0, 1.5, 2.8, 4.19, 5.56, 6.46, 7.35], "uncorrected_energy_eV": [0.0, 0.14, 0.41, 0.67, 1.77, 0.39, 0.2], "lengths_angstrom": {"Zr14–O50": [2.91, 2.94, 2.39, 2.32, 2.31, 2.3, 2.26], "Zr19–H226": [2.37, 2.43, 2.6, 2.64, 2.99, 3.04, 3.05], "Zr20–O50": [2.37, 2.35, 2.87, 2.94, 2.96, 2.97, 3.05], "O49–H227": [0.98, 0.99, 1.31, 2.0, 3.3, 3.64, 4.4], "O61–H227": [3.2, 1.78, 1.12, 0.97, 1.19, 1.97, 2.55], "Si131–O209": [3.04, 3.02, 2.84, 1.81, 1.73, 1.71, 1.71], "Si131–H226": [1.49, 1.48, 1.47, 1.51, 1.72, 2.42, 2.63], "H226–H227": [4.94, 3.82, 3.25, 2.54, 1.09, 0.74, 0.75]}}, "r²SCAN": {"distance_along_it_angstrom": [0.0, 1.47, 2.7, 4.04, 5.32, 6.3, 7.21], "uncorrected_energy_eV": [0.0, 0.17, 0.5, 0.72, 1.75, 0.32, 0.16], "lengths_angstrom": {"Zr11–O69": [2.75, 2.8, 3.04, 3.12, 3.12, 3.13, 3.15], "Zr14–O50": [2.91, 2.86, 2.45, 2.35, 2.33, 2.32, 2.28], "Zr14–O171": [2.83, 2.87, 3.1, 3.15, 3.16, 3.17, 3.21], "Zr19–H226": [2.35, 2.41, 2.62, 2.58, 2.94, 2.96, 2.87], "Zr20–O50": [2.36, 2.39, 2.76, 2.88, 2.91, 2.93, 3.01], "O49–H227": [0.98, 0.99, 1.39, 2.12, 3.3, 3.72, 4.54], "O61–H227": [3.17, 1.81, 1.08, 0.98, 1.19, 2.03, 2.61], "Si131–O209": [3.05, 3.02, 2.69, 1.81, 1.73, 1.72, 1.71], "Si131–H226": [1.49, 1.49, 1.47, 1.52, 1.72, 2.46, 2.64], "H226–H227": [4.93, 3.83, 3.15, 2.49, 1.1, 0.74, 0.75]}}}, "hydrogen's_vibrations_in_r²SCAN": {"moving_atoms_with_all_others_held": ["H226", "H227"], "harmonic_modes_per_cm": {"start": [511, 829, 960, 1119, 2164, 3395], "top": ["1257i", 711, 1071, 1221, 1656, 1940], "end": [247, 343, 518, 566, 658, 4324]}, "zero_point_energy_to_add_eV": {"barrier": {"H": -0.148, "D": -0.104}, "reverse_barrier": {"H": -0.004, "D": -0.003}, "reaction_energy": {"H": -0.144, "D": -0.102}}}, "rates": {"about": "Estimates as (kT/h) exp(−barrier/kT), with any zero-point term above, and with no entropy or tunnelling. They are for atoms that already lie as at that end, so the supply of a reactant isn't in them. A barrier under 0.15 eV has none, nor has a path with no top between its ends, or an end that is held or that lies over a dip. The isotope ratio is from the harmonic partition functions of the modes above. An error of 0.1 eV is a factor of 18 at 125 °C, and of 6 at 400 °C.", "forward at 125 °C": {"log10_per_second": {"HSE06": -6.9, "HISS": -10.1, "r²SCAN": -6.6}, "spread_in_decades": 3.5, "rate_over_that_with_D_for_every_moving_H": 4.0}, "forward at 400 °C": {"log10_per_second": {"HSE06": 1.5, "HISS": -0.5, "r²SCAN": 1.6}, "spread_in_decades": 2.1, "rate_over_that_with_D_for_every_moving_H": 2.5}, "reverse at 125 °C": {"log10_per_second": {"HSE06": -7.2, "HISS": -8.9, "r²SCAN": -7.7}, "spread_in_decades": 1.7, "rate_over_that_with_D_for_every_moving_H": 1.9}, "reverse at 400 °C": {"log10_per_second": {"HSE06": 1.3, "HISS": 0.2, "r²SCAN": 1.0}, "spread_in_decades": 1.1, "rate_over_that_with_D_for_every_moving_H": 1.9}}, "electrons_in_HSE06": {"gap of amorphous ZrO₂, eV": 5.06, "start": {"iao_charges": {"H226": -0.21, "H227": 0.45, "Si131": 1.59, "Zr19": 1.58, "O61": -0.91}}, "top": {"iao_charges": {"H226": -0.24, "H227": 0.34, "Si131": 1.66, "Zr19": 1.59, "O61": -0.81}}, "end": {"iao_charges": {"H226": 0.01, "H227": 0.01, "Si131": 1.78, "Zr19": 1.61, "O61": -0.9}}}, "ends_in_HSE06": {"start": [{"atom": "H226", "bonds_angstrom": {"Si131": 1.487, "Zr19": 2.374}, "bond_angles_degrees": [125.0]}, {"atom": "H227", "bonds_angstrom": {"O49": 0.975}}, {"atom": "Si131", "bonds_angstrom": {"H226": 1.487, "O76": 1.606, "O61": 1.611, "O83": 1.632}, "bond_angles_degrees": [103.1, 108.3, 108.4, 110.0, 112.5, 114.5]}, {"atom": "Zr19", "bonds_angstrom": {"O209": 1.938, "O43": 1.955, "O100": 2.007, "O47": 2.087, "O198": 2.208, "H226": 2.374}}, {"atom": "O61", "bonds_angstrom": {"Si131": 1.611, "Si122": 1.637}, "bond_angles_degrees": [126.5]}], "end": [{"atom": "H226", "bonds_angstrom": {"H227": 0.746}}, {"atom": "H227", "bonds_angstrom": {"H226": 0.746}}, {"atom": "Si131", "bonds_angstrom": {"O61": 1.59, "O83": 1.613, "O76": 1.638, "O209": 1.713}, "bond_angles_degrees": [88.5, 108.5, 110.0, 110.6, 117.6, 120.5]}, {"atom": "Zr19", "bonds_angstrom": {"O100": 1.94, "O43": 1.948, "O47": 2.065, "O198": 2.079, "O209": 2.178}}, {"atom": "O61", "bonds_angstrom": {"Si131": 1.59, "Si122": 1.644}, "bond_angles_degrees": [130.6]}]}, "near_atoms_in_HSE06_angstrom": {"start": {"H227": [-2.69, -1.69, 0.87], "H226": [1.11, 0.96, -0.82], "O61": [-0.13, 0.18, 1.22], "Si131": [0.56, 1.44, 0.48], "Si122": [0.61, -0.88, 2.22], "O83": [-0.53, 2.56, 0.02], "O88": [1.85, -1.44, 1.33], "O209": [3.42, 2.04, -0.36], "O76": [1.63, 2.13, 1.45], "O91": [-0.86, -1.03, -2.87], "O95": [-2.41, 1.66, 1.46], "O49": [-2.75, -1.1, 1.64], "O90": [-0.58, -1.87, 2.78], "O177": [2.03, -1.88, -2.11], "Si134": [-1.64, 3.07, 1.17], "Zr10": [0.2, -2.76, -2.44], "Si125": [-3.51, 0.49, 1.4], "O94": [1.28, -0.17, 3.48], "Si148": [3.24, 1.94, 1.23], "O193": [-0.84, 1.98, -3.2], "Zr19": [2.68, 2.16, -2.15], "Si140": [-2.15, -1.82, 3.13], "O100": [1.85, 0.85, -3.43], "Zr8": [-0.05, 0.41, -4.16], "O46": [-4.26, 0.23, 0.04], "O196": [-0.75, 3.77, 2.32], "O47": [1.28, 3.7, -2.32], "O72": [-2.35, -3.83, -0.03], "O198": [4.3, 0.73, -2.58], "Zr20": [-2.69, -1.61, -3.81], "O50": [-4.02, 0.21, -3.08], "O52": [-2.87, -3.23, 3.34], "O43": [3.64, 3.34, -3.37], "O197": [-4.99, -3.44, 1.92], "Zr14": [4.91, 1.85, -4.32]}, "top, those over 0.1 Å from the start": {"H227": [0.0, 0.0, 0.0], "H226": [0.31, 0.61, -0.84], "O61": [-0.02, 0.14, 1.18], "Si131": [0.68, 1.56, 0.54], "Si122": [0.63, -0.98, 2.28], "O83": [-0.42, 2.67, 0.07], "O209": [2.26, 1.67, -0.16], "O76": [1.42, 2.13, 1.93], "O49": [-2.68, -1.0, 1.64], "Si125": [-3.43, 0.43, 1.42], "Si148": [2.94, 1.91, 1.42], "Zr19": [2.53, 2.07, -2.22], "Si140": [-2.22, -1.76, 3.01], "O100": [1.84, 0.92, -3.63], "O72": [-2.35, -3.94, -0.08], "O198": [4.13, 0.73, -2.35], "Zr20": [-2.63, -1.71, -3.86], "O50": [-4.38, 0.53, -3.04], "O43": [3.67, 3.28, -3.22], "Zr14": [4.99, 1.77, -4.1]}, "end, those over 0.1 Å from the start": {"H227": [0.56, 0.06, -1.12], "H226": [-0.01, 0.51, -1.31], "O61": [0.03, 0.32, 1.35], "Si131": [0.68, 1.7, 0.93], "O83": [-0.4, 2.63, 0.17], "O209": [2.11, 1.65, -0.02], "O76": [1.58, 2.3, 2.16], "O91": [-0.79, -1.15, -3.0], "O49": [-2.7, -0.99, 1.64], "Zr10": [0.21, -2.86, -2.43], "O94": [1.39, -0.3, 3.55], "Si148": [3.0, 1.93, 1.47], "Zr19": [2.51, 2.03, -2.13], "Si140": [-2.21, -1.74, 3.01], "O100": [1.81, 0.91, -3.55], "O196": [-0.82, 3.81, 2.38], "O72": [-2.34, -3.94, -0.08], "O198": [4.1, 0.71, -2.3], "Zr20": [-2.62, -1.74, -3.88], "O50": [-4.42, 0.56, -3.01], "O43": [3.65, 3.24, -3.15], "Zr14": [4.97, 1.76, -4.06]}}, "other_routes_in_r²SCAN": ["Its top lies 0.08 eV over the given one's."], "run_times": ["r²SCAN relaxation in our DFT code (225 atoms): 62 s on 16 vCPUs (AMD EPYC).", "r²SCAN single point with a search for lower states in our DFT code (225 atoms): 164 s on 16 vCPUs (AMD EPYC).", "sketches of the reaction's routes from a model of springs: 5 s on 2 vCPUs (AMD EPYC).", "searches for saddles and their ends with a learned potential, and not DFT (226 atoms): 129 s on one shared H100.", "r²SCAN single point in our DFT code, 4 runs (226 atoms): 36 to 141 s each on 16 vCPUs (AMD EPYC, Intel Xeon).", "r²SCAN relaxation of a reaction's end in our DFT code, 8 runs (226 atoms): 136 to 670 s each on 16 vCPUs (AMD EPYC, Intel Xeon).", "r²SCAN elastic band in our DFT code, 2 runs (226 atoms): 1,185 to 1,254 s each on 16 vCPUs (AMD EPYC).", "r²SCAN single point with a search for lower states in our DFT code, 3 runs (226 atoms): 14 to 24 s each on one H100.", "HSE06 relaxation in our DFT code (225 atoms): 460 s on 16 vCPUs (AMD EPYC).", "HSE06 single point with a search for lower states in our DFT code, 3 runs (225 to 226 atoms): 636 to 1,084 s each on 32 vCPUs (AMD EPYC, AMD EPYC 9755).", "HSE06 relaxation of a reaction's end in our DFT code, 2 runs (226 atoms): 20 to 23 s each on one H100.", "HSE06 elastic band in our DFT code (226 atoms): 136 s on one H100.", "HSE06 single point with a search for lower states in our DFT code (226 atoms): 45 s on one H100.", "HISS single point with a search for lower states in our DFT code, 2 runs (225 to 226 atoms): 663 to 1,165 s each on 32 vCPUs (AMD EPYC, AMD EPYC 9755).", "HISS single point with a search for lower states in our DFT code, 2 runs (226 atoms): 55 to 65 s each on one H100.", "r²SCAN displacements of hydrogen in our DFT code, 3 runs (226 atoms): 249 to 766 s each on 16 vCPUs (AMD EPYC, Intel Xeon)."]}